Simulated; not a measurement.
{"title": "First ligand exchange, on α-cristobalite SiO₂(101) with 4.9 single silanols per nm²: NbF₅ monomer binds at O–H and loses F as HF", "sort": "first ligand exchange", "process": "Steps of this sort occur in a precursor's half-cycle of atomic layer deposition. These molecules and this surface are one of many combinations that were calculated for comparison, and need not be a working process.", "equation": "O–H* + NbF₅ → O–NbF₄* + HF", "notation": "A star marks what is bound to the surface. NbF₅ arrives as a monomer. Such compounds can form dimers or chains, and the energies leave out what it takes to part those.", "surface": "α-cristobalite SiO₂(101) with 4.9 single silanols per nm²", "molecules": ["NbF₅, niobium pentafluoride", "HF, hydrogen fluoride"], "series": [{"series": "on several surfaces: NbF₅ monomer binds at X–H and loses F as HF", "what_changes": "the surface", "here": "α-cristobalite SiO₂(101) with 4.9 single silanols per nm²"}, {"series": "on α-cristobalite SiO₂(101) with 4.9 single silanols per nm²: MF₅ binds at O–H and loses F as HF", "what_changes": "the central atom M", "here": "Nb (monomer)"}, {"series": "on α-cristobalite SiO₂(101) with 4.9 single silanols per nm²: NbL₅ binds at O–H and loses L as HL", "what_changes": "the ligand L", "here": "F (monomer)"}], "method": {"slab": "The slab was cut from the bulk crystal, with two sheets of tetrahedra. Its lowest layers are held at the bulk's places, and their cut bonds are capped with H. Its top was annealed with the learned potential PET-MAD-S 1.6, and r²SCAN+rVV10 then chose among several forms. The cell has r²SCAN+rVV10's own lattice constants. For this record DFT relaxed all but the 40 held atoms of the slab's 112 (Si₃₂H₁₆O₆₄), in a periodic cell of 12.86 by 12.86 Å at 99° (1.63 nm²) that is 25 Å high. Any DFT that went into making the slab beforehand, as for its lattice constants, was done in our DFT code, another plane-wave PAW code.", "dft": "Plane-wave PAW DFT in VASP 6.6.1, with a cutoff of 500 eV, the Γ point alone, Gaussian smearing of 0.01 eV and a dipole correction. Each gas is one molecule in a box, at the same cutoff. The PAW datasets are VASP's F_GW_new, H_GW, Nb_sv_GW, O_GW_new and Si, whose projectors are applied in real space on slabs. Structures were converged on r²SCAN+rVV10's own forces, to 0.03 eV/Å unless a doubt says otherwise, by our optimiser, in which a learned potential only chooses the next point. Each energy is then a single point from a fresh start, with its total moment held at a whole number. Where a closed shell on a slab had orbitals that polarise easily, or a narrow gap, a start with opposed moments was tried too, and a triplet if that won, if the gap was narrow or, in r²SCAN+rVV10, if one atom had filled and empty levels close together. A molecule with a small gap was tried at other total moments. Other methods began from r²SCAN+rVV10's moments, and on a slab kept an open shell's total. The lowest state is given, and that search can miss a lower one. The values in HSE06-D3(BJ), rev-vdW-DF2 and RPBE are such single points on r²SCAN+rVV10's structures, and not those methods' own minima or saddles. RPBE has no dispersion term, so can put a state that dispersion binds, as it does a large adsorbed molecule, far too high. Short launches in RPBE start each run, seed its spins, and print the charges of r²SCAN+rVV10's orbitals, which they then hold still. Their energies and forces, of which VASP can warn, aren't used.", "search": "Paths were searched with the potential PET-MAD (PET-MAD-S 1.6, learned from r²SCAN without spin), with D3(BJ) added. From 16 choices of reacting atoms it relaxed 190 poses with the bonds half made, tried to climb from 32 of them to saddles, and drove the bonds from 20 other starts, and found 50 paths, repeats included. The choices were of these sorts: at an OH bonded to one Si, with that group's own hydrogen; at an OH bonded to one Si, with the proton of a neighbour, an OH bonded to one Si; at an OH bonded to one Si, with that group's own hydrogen, from a start that also touches an OH bonded to one Si. A second learned potential made 165 further searches for saddles and relaxed 200 poses of the adsorbed gas. The path that is given began as the second potential's proposal. 10 of the lowest paths were then tried in DFT. The record gives one that runs downhill from the gas if there is one, and otherwise the lowest, preferring those without side reactions. Each saddle has a negative curvature in DFT, and was followed down on both sides. A lower path, or another reaction altogether, may exist. Any barrier between the gas and the path's start wasn't searched for in DFT.", "clusters": "A value “on a cluster” is the slab's in HSE06-D3(BJ), plus the named method's less HSE06-D3(BJ)'s on H8F5NbO2Si2, which is cut from each structure around the reacting atoms, with H on its 6 cut bonds. A gas is its own cluster. Those runs are PySCF's, all-electron and scalar-relativistic (X2C), with density fitting and no counterpoise correction. The functionals are in x2c-TZVPPall with added diffuse functions, and the VV10 and rVV10 terms are evaluated on densities that were converged without them. CCSD(T) is on restricted Hartree–Fock orbitals in x2c-TZVPPall, with a frozen core, and without the empty natural orbitals that MP2 and HSE06 hardly fill. MP2 adds those orbitals and the step to x2c-QZVPPall with diffuse functions, without extrapolating. Whatever the cluster leaves out, such as most of a molecule's binding by dispersion, stays the hybrid's. As a test of the cut, the change from r²SCAN+rVV10 to HSE06-D3(BJ) in the barrier differs by 0.01 eV between cluster and slab, or 2% of that value. In six other cases, ωB97M-V's values on a cluster lay a mean 0.07 eV (6%) from its values on the whole slab in our DFT code, mostly binding more, and 0.19 eV (25%) for one adsorption.", "zero_point_terms": "They are harmonic, from the vibrations of 12 atoms at and around the reacting bonds, with all the others held. Each is for r²SCAN+rVV10's own states, and needn't suit a method whose value is between others. DFT's are from central differences of 0.03 Å, which soften the turning of an X–H, so that a free H₂'s or HF's reads up to about 200i cm⁻¹. "}, "known_errors": ["This sort of step missed our check against measurements. Against 4 measured apparent activation energies, of silanes with silica's OH and of water with Al–CH₃, with zero-point terms added, r²SCAN+rVV10 was off by 0.27 eV on average (31% of their mean size), and too low in 2. On the same structures the error was 0.26 eV (30%) in HSE06-D3(BJ), 0.28 eV (33%) in rev-vdW-DF2, 0.48 eV (56%) in RPBE. Of 5 differences over 0.3 eV between those cases, r²SCAN+rVV10 had the right sign in 3, and was off by 0.45 eV (55%) on average. One reference was measured in supercritical CO₂, and one is our slope through two measured rates. No barrier of a metal precursor, or on a nitride, was checked. As a rough test of energies, one molecule's ligand exchanges in r²SCAN+rVV10 released this share of a whole cycle's measured heat, which includes the film's condensation: 72% for Al₂O₃. These checks, and any counts of repeated searches, are from calculations in our DFT code, another code. On our DFT code's structures for 81 cases, VASP's barriers and energies differed from that code's by a mean 0.016 eV in r²SCAN+rVV10 (1.4% of their mean size), by 0.009 eV or less in HSE06-D3(BJ) and RPBE (under 1%), and by 0.031 eV in rev-vdW-DF2 (3%). In the 38 quickest of 64 cases that were repeated whole, r²SCAN+rVV10's values differed by a median 0.013 eV (1%). But three of those searches ended with another path or site, and had values up to fourfold, or 1.5 eV, apart.", "In 97 random steps of this kind, searched with one potential, a second search with twice the tries found a path more than 0.1 eV lower, or one with no barrier, in 16, where barriers averaged 0.9 eV. Three slower ones hadn't ended, and neither search can find a mechanism that wasn't among its routes.", "In our DFT code, a finer k-mesh moved barriers and reaction energies by under 0.01 eV on average (under 1%), and by 0.17 eV at most.", "Energies are electronic ones, extrapolated to no smearing, with no zero-point, thermal or entropy terms and no spin–orbit coupling. They hold for this slab and coverage, and the slab's size wasn't varied for this case."], "doubts": ["Some of these results are doubtful; see the notes after them."], "reacting_bonds": {"site_and_mechanism": "at an OH bonded to one Si, with the proton of a neighbour, an OH bonded to one Si", "bonds_to_form": ["H109–F114", "Nb113–O98"], "bonds_to_break": ["O105–H109"], "pairs_that_the_search_drew_together": ["H102–O105"], "bonds_free_to_break_or_stay": ["Nb113–F114", "O98–H102"]}, "outcome": "One saddle was found on the path. The path's largest rise is from the adsorbed complex to the products apart.", "values": [{"quantity": "barrier", "definition": "The energy of the saddle less that of the adsorbed complex. The path itself starts 0.14 eV above the latter, and no barrier between those two was calculated.", "eV": {"r²SCAN+rVV10": 0.66, "CCSD(T) on a cluster": 0.7, "HSE06-D3(BJ)": 0.68, "rev-vdW-DF2": 0.63, "RPBE": 0.83, "ωB97M-V on a cluster": 0.7}, "agreement": "The slab's 3 methods with dispersion span 0.05 eV, or 8% of r²SCAN+rVV10's value.", "zero_point_term_to_add_eV": {"r²SCAN+rVV10": -0.03}}, {"quantity": "saddle's energy from the gas", "definition": "The energy of the saddle less that of the reactants apart. It's negative where the saddle lies below the gas's level.", "eV": {"r²SCAN+rVV10": -0.58, "CCSD(T) on a cluster": -0.61, "HSE06-D3(BJ)": -0.51, "rev-vdW-DF2": -0.43, "RPBE": 0.44, "ωB97M-V on a cluster": -0.58}, "agreement": "The slab's 3 methods with dispersion agree on the sign, and span 0.15 eV, or 26% of r²SCAN+rVV10's value. RPBE, without dispersion, has the opposite sign to r²SCAN+rVV10.", "zero_point_term_to_add_eV": {"r²SCAN+rVV10": 0.01}}, {"quantity": "reverse barrier", "definition": "The energy of the saddle less that of the path's end.", "eV": {"r²SCAN+rVV10": 0.51, "CCSD(T) on a cluster": 0.56, "HSE06-D3(BJ)": 0.58, "rev-vdW-DF2": 0.48, "RPBE": 0.62, "ωB97M-V on a cluster": 0.53}, "agreement": "The slab's 3 methods with dispersion span 0.10 eV, or 20% of r²SCAN+rVV10's value.", "zero_point_term_to_add_eV": {"r²SCAN+rVV10": 0.01}}, {"quantity": "largest rise", "definition": "Each method's own largest rise from one state to a later one, between the reactants and the products, among the states that it calculated. In r²SCAN+rVV10 it's from the adsorbed complex to the products apart.", "eV": {"r²SCAN+rVV10": 1.19, "CCSD(T) on a cluster": 1.04, "HSE06-D3(BJ)": 0.97, "rev-vdW-DF2": 1.08, "RPBE": 0.83, "ωB97M-V on a cluster": 1.11}, "agreement": "The slab's 3 methods with dispersion span 0.22 eV, or 18% of r²SCAN+rVV10's value.", "zero_point_term_to_add_eV": {"r²SCAN+rVV10": -0.12}}, {"quantity": "adsorption energy", "definition": "The energy of the adsorbed complex less that of the reactants apart. It's negative where the gas binds, before it reacts. Only places near the reacting sites were searched.", "eV": {"r²SCAN+rVV10": -1.24, "CCSD(T) on a cluster": -1.31, "HSE06-D3(BJ)": -1.19, "rev-vdW-DF2": -1.06, "RPBE": -0.39, "ωB97M-V on a cluster": -1.28}, "agreement": "The slab's 3 methods with dispersion agree on the sign, and span 0.18 eV, or 15% of r²SCAN+rVV10's value. RPBE, without dispersion, has the same sign as r²SCAN+rVV10.", "zero_point_term_to_add_eV": {"r²SCAN+rVV10": 0.04}}, {"quantity": "reaction energy", "definition": "The energy of the products apart less that of the reactants apart. It's negative where the step releases energy. The surface after was relaxed from this path's end, and may not be in its lowest form.", "eV": {"r²SCAN+rVV10": -0.05, "CCSD(T) on a cluster": -0.27, "HSE06-D3(BJ)": -0.22, "rev-vdW-DF2": 0.02, "RPBE": 0.28, "ωB97M-V on a cluster": -0.17}, "agreement": "The slab's 3 methods with dispersion lie on both sides of zero, and span 0.24 eV. RPBE, without dispersion, has the opposite sign to r²SCAN+rVV10.", "zero_point_term_to_add_eV": {"r²SCAN+rVV10": -0.08}}, {"quantity": "reaction energy to the lowest product found", "definition": "The same equation's energy, to the lowest product of a separate search over sites and conformers, which a learned potential proposed and DFT relaxed. No path to that product was calculated. This case's series take this value. Its route or site, before it relaxed: at an OH bonded to one Si, with that group's own hydrogen, from a start that also touches an OH bonded to one Si. In it O98 is bonded to Si74 and Nb113; O105 is bonded to H109, Si81 and Nb113; Nb113 is bonded to F114, F117, F118, O98, F116 and O105.", "eV": {"r²SCAN+rVV10": -0.62, "HSE06-D3(BJ)": -0.68, "rev-vdW-DF2": -0.49, "RPBE": 0.09}, "agreement": "The slab's 3 methods with dispersion agree on the sign, and span 0.19 eV, or 31% of r²SCAN+rVV10's value. RPBE, without dispersion, has the opposite sign to r²SCAN+rVV10."}, {"quantity": "reaction energy before anything leaves", "definition": "The energy of the path's end less that of the reactants apart.", "eV": {"r²SCAN+rVV10": -1.08, "CCSD(T) on a cluster": -1.17, "HSE06-D3(BJ)": -1.09, "rev-vdW-DF2": -0.91, "RPBE": -0.18, "ωB97M-V on a cluster": -1.1}, "agreement": "The slab's 3 methods with dispersion agree on the sign, and span 0.18 eV, or 17% of r²SCAN+rVV10's value. RPBE, without dispersion, has the same sign as r²SCAN+rVV10.", "zero_point_term_to_add_eV": {"r²SCAN+rVV10": 0.0}}, {"quantity": "desorption energy of what leaves", "definition": "The energy of the products apart less that of the path's end. It includes the surface's relaxation afterwards, and no barrier to it was searched for.", "eV": {"r²SCAN+rVV10": 1.03, "CCSD(T) on a cluster": 0.9, "HSE06-D3(BJ)": 0.87, "rev-vdW-DF2": 0.92, "RPBE": 0.46, "ωB97M-V on a cluster": 0.94}, "agreement": "The slab's 3 methods with dispersion agree on the sign, and span 0.16 eV, or 16% of r²SCAN+rVV10's value. RPBE, without dispersion, has the same sign as r²SCAN+rVV10.", "zero_point_term_to_add_eV": {"r²SCAN+rVV10": -0.08}}], "rate_constants": {"about": "log₁₀ of rates in s⁻¹ over one saddle at one site, by harmonic transition-state theory. Each takes its method's energies, and r²SCAN+rVV10's quantum vibrations of the atoms that the zero-point terms cover, with those under 50 cm⁻¹ raised to that. The spread is that of the methods with dispersion. It isn't the whole error, since tunnelling, other paths, anharmonic motion and the other atoms' entropy are left out. None is given where a barrier is too low for the theory, or from a molecule that the method binds by under 3kT. They haven't been checked against measurements, and aren't rates of growth or etching.", "tables": [{"of": "From the gas over the saddle. It's for a free site and an ideal gas at 1 Torr, and holds while adsorbed molecules mostly desorb again. None is given where they would mostly fill the site. The products lie above this saddle, so the whole step can be far slower.", "rates": [{"celsius": 200, "log10_per_second": {"r²SCAN+rVV10": null, "CCSD(T) on a cluster": null, "HSE06-D3(BJ)": null, "rev-vdW-DF2": 4.2, "RPBE": -5.0, "ωB97M-V on a cluster": null}}, {"celsius": 300, "log10_per_second": {"r²SCAN+rVV10": null, "CCSD(T) on a cluster": null, "HSE06-D3(BJ)": 4.2, "rev-vdW-DF2": 3.5, "RPBE": -4.2, "ωB97M-V on a cluster": null}}, {"celsius": 400, "log10_per_second": {"r²SCAN+rVV10": 4.1, "CCSD(T) on a cluster": 4.3, "HSE06-D3(BJ)": 3.6, "rev-vdW-DF2": 3.0, "RPBE": -3.5, "ωB97M-V on a cluster": 4.1}, "spread_in_decades": 1.3}]}, {"of": "From the adsorbed complex over the saddle. The molecule can desorb instead, so this doesn't rank gases by how readily they react. The products lie above this saddle, so the whole step can be far slower.", "rates": [{"celsius": 100, "log10_per_second": {"r²SCAN+rVV10": 3.5, "CCSD(T) on a cluster": 2.9, "HSE06-D3(BJ)": 3.3, "rev-vdW-DF2": 3.9, "RPBE": 1.3, "ωB97M-V on a cluster": 3.0}, "spread_in_decades": 1.0}, {"celsius": 200, "log10_per_second": {"r²SCAN+rVV10": 5.3, "CCSD(T) on a cluster": 4.8, "HSE06-D3(BJ)": 5.1, "rev-vdW-DF2": 5.6, "RPBE": 3.5, "ωB97M-V on a cluster": 4.8}, "spread_in_decades": 0.8}, {"celsius": 300, "log10_per_second": {"r²SCAN+rVV10": 6.4, "CCSD(T) on a cluster": 6.1, "HSE06-D3(BJ)": 6.3, "rev-vdW-DF2": 6.7, "RPBE": 5.0, "ωB97M-V on a cluster": 6.1}, "spread_in_decades": 0.6}, {"celsius": 400, "log10_per_second": {"r²SCAN+rVV10": 7.2, "CCSD(T) on a cluster": 6.9, "HSE06-D3(BJ)": 7.1, "rev-vdW-DF2": 7.4, "RPBE": 6.0, "ωB97M-V on a cluster": 6.9}, "spread_in_decades": 0.5}]}, {"of": "Backwards from the path's end over the saddle. The molecule can desorb instead, so this doesn't rank gases by how readily they react.", "rates": [{"celsius": 100, "log10_per_second": {"r²SCAN+rVV10": 5.5, "CCSD(T) on a cluster": 4.8, "HSE06-D3(BJ)": 4.5, "rev-vdW-DF2": 5.9, "RPBE": 4.0, "ωB97M-V on a cluster": 5.2}, "spread_in_decades": 1.4}, {"celsius": 200, "log10_per_second": {"r²SCAN+rVV10": 7.0, "CCSD(T) on a cluster": 6.4, "HSE06-D3(BJ)": 6.2, "rev-vdW-DF2": 7.3, "RPBE": 5.8, "ωB97M-V on a cluster": 6.8}, "spread_in_decades": 1.1}, {"celsius": 300, "log10_per_second": {"r²SCAN+rVV10": 8.0, "CCSD(T) on a cluster": 7.5, "HSE06-D3(BJ)": 7.3, "rev-vdW-DF2": 8.2, "RPBE": 7.0, "ωB97M-V on a cluster": 7.8}, "spread_in_decades": 0.9}, {"celsius": 400, "log10_per_second": {"r²SCAN+rVV10": 8.6, "CCSD(T) on a cluster": 8.2, "HSE06-D3(BJ)": 8.1, "rev-vdW-DF2": 8.9, "RPBE": 7.8, "ωB97M-V on a cluster": 8.5}, "spread_in_decades": 0.8}]}]}, "notes": ["HSE06-D3(BJ)'s exact exchange is on VASP's coarser grid (PRECFOCK = Fast). "], "states": {"about": "All of these are r²SCAN+rVV10's, unless a key names another method. An atom's number is its place in the cell, and a bonded neighbour is any atom within about 1.3 times the sum of the covalent radii, which at a saddle can be a mere contact. Energies count from the surface before the step, with any arriving gas far away. An imaginary wavenumber is from DFT's curvature along a direction that the optimiser's model gave, so its size is roughly a lower limit. Stiff vibrations are the harmonic ones above 1300 cm⁻¹, of the atoms around the reacting bonds alone. A slab's gap and edges are those of the whole thin slab at its k-points, surface states and underside included, so they aren't the material's own. Where a molecule has no bound empty level, its LUMO is a state of its box. The dipole is the whole cell's, and is positive where its positive end is on top. Bader's charges are from VASP's smooth valence density, in basins that critic2 found, and in tests lay up to 0.23 e from those of our DFT code (about 6% of Si's, and 10% of H's). ", "in_order": [{"state": "the surface before the step", "is": "a minimum", "lengths_Å": {"O105–H109": 0.96, "H102–O105": 2.31, "O98–H102": 0.97}, "stiff_vibrations_per_cm": [3705, 3773], "bonded_neighbours_Å": {"O98": "H102 0.97, Si74 1.63", "H102": "O98 0.97", "O105": "H109 0.96, Si81 1.63", "H109": "O105 0.96"}, "bader_charges_e": {"O98": -1.49, "H102": 0.69, "O105": -1.47, "H109": 0.68}, "gap_eV": {"r²SCAN+rVV10": 6.71, "HSE06-D3(BJ)": 7.75}, "band_edges_from_the_vacuum_eV": {"r²SCAN+rVV10": {"highest_filled": -8.31, "lowest_empty": -1.59}, "HSE06-D3(BJ)": {"highest_filled": -9.19, "lowest_empty": -1.44}}, "dipole_e_Å": -0.1}, {"state": "the arriving gas", "is": "a molecule of NbF₅", "lengths_Å": {"Nb113–F114": 1.87}, "bonded_neighbours_Å": {"Nb113": "F116 1.84, F118 1.84, F117 1.84, F115 1.87, F114 1.87", "F114": "Nb113 1.87"}, "bader_charges_e": {"Nb113": 3.05, "F114": -0.63}, "homo_lumo_gap_eV": {"r²SCAN+rVV10": 6.52, "HSE06-D3(BJ)": 8.0}}, {"state": "the adsorbed complex", "is": "a minimum off the path, the lowest that was found with the gas whole, which may lie at another site", "energy_eV": -1.24, "lengths_Å": {"Nb113–F114": 1.86, "Nb113–O105": 2.25, "F117–H102": 1.81}, "stiff_vibrations_per_cm": [3500, 3682], "bonded_neighbours_Å": {"H102": "O98 0.97", "O105": "H109 0.98, Si81 1.67, Nb113 2.25", "Nb113": "F116 1.84, F118 1.86, F114 1.86, F115 1.90, F117 1.91, O105 2.25", "F114": "Nb113 1.86", "F117": "Nb113 1.91"}, "bader_charges_e": {"H102": 0.7, "O105": -1.48, "Nb113": 3.09, "F114": -0.62, "F117": -0.67, "sum over the atoms from the gas": -0.08}, "gap_eV": {"r²SCAN+rVV10": 4.34, "HSE06-D3(BJ)": 5.57}, "dipole_e_Å": -0.3, "other_bonds_since_the_reactants": "O105–Nb113 formed"}, {"state": "the path's start", "is": "a minimum", "energy_eV": -1.1, "lengths_Å": {"H109–F114": 2.79, "Nb113–O98": 2.24, "O105–H109": 0.96, "H102–O105": 2.12, "Nb113–F114": 1.88, "O98–H102": 0.98}}, {"state": "the saddle", "is": "a saddle", "energy_eV": -0.58, "lengths_Å": {"H109–F114": 1.62, "Nb113–O98": 2.03, "O105–H109": 1.01, "H102–O105": 1.03, "Nb113–F114": 1.97, "O98–H102": 1.67}, "angles_deg": {"O105–H109–F114": 143, "Nb113–F114–H109": 121, "F114–Nb113–O98": 81, "H102–O98–Nb113": 105}, "stiff_vibrations_per_cm": [1670, 2652, 3077], "bonded_neighbours_Å": {"O98": "Si74 1.63, Nb113 2.03", "H102": "O105 1.03", "O105": "H109 1.01, H102 1.03, Si81 1.74", "H109": "O105 1.01", "Nb113": "F118 1.86, F115 1.86, F116 1.86, F117 1.96, F114 1.97, O98 2.03", "F114": "Nb113 1.97"}, "bader_charges_e": {"O98": -1.46, "H102": 0.7, "O105": -1.43, "H109": 0.72, "Nb113": 3.1, "F114": -0.71}, "gap_eV": {"r²SCAN+rVV10": 4.55, "HSE06-D3(BJ)": 5.81}, "dipole_e_Å": -0.54}, {"state": "the path's end", "is": "a minimum", "energy_eV": -1.08, "lengths_Å": {"H109–F114": 1.04, "Nb113–O98": 1.91, "O105–H109": 1.35, "H102–O105": 0.97, "Nb113–F114": 2.18, "O98–H102": 3.73}, "stiff_vibrations_per_cm": [1342, 2020, 3666], "bonded_neighbours_Å": {"O98": "Si74 1.61, Nb113 1.91", "H102": "O105 0.97", "O105": "H102 0.97, Si81 1.67", "H109": "F114 1.04", "Nb113": "F115 1.84, F118 1.87, F116 1.87, F117 1.94, F114 2.18, O98 1.91", "F114": "H109 1.04, Nb113 2.18"}, "bader_charges_e": {"O98": -1.4, "H102": 0.71, "O105": -1.45, "H109": 0.74, "Nb113": 3.08, "F114": -0.77}, "gap_eV": {"r²SCAN+rVV10": 4.39, "HSE06-D3(BJ)": 5.67}, "dipole_e_Å": -0.48}, {"state": "the surface after the step", "is": "a minimum", "lengths_Å": {"Nb113–O98": 1.84, "H102–O105": 0.96, "O98–H102": 3.69}, "stiff_vibrations_per_cm": [3776], "bonded_neighbours_Å": {"O98": "Si74 1.65, Nb113 1.84", "H102": "O105 0.96", "O105": "H102 0.96, Si81 1.62", "Nb113": "F118 1.84, F115 1.85, F116 1.86, F117 1.94, O98 1.84"}, "bader_charges_e": {"O98": -1.34, "H102": 0.69, "O105": -1.48, "Nb113": 3.02}, "gap_eV": {"r²SCAN+rVV10": 4.19, "HSE06-D3(BJ)": 5.44}, "band_edges_from_the_vacuum_eV": {"r²SCAN+rVV10": {"highest_filled": -8.34, "lowest_empty": -4.15}, "HSE06-D3(BJ)": {"highest_filled": -9.26, "lowest_empty": -3.82}}, "dipole_e_Å": -0.25}, {"state": "the leaving gas", "is": "a molecule of HF", "lengths_Å": {"H109–F114": 0.92}, "stiff_vibrations_per_cm": [4051], "bonded_neighbours_Å": {"H109": "F114 0.92", "F114": "H109 0.92"}, "bader_charges_e": {"H109": 0.77, "F114": -0.77}, "homo_lumo_gap_eV": {"r²SCAN+rVV10": 9.72, "HSE06-D3(BJ)": 10.72}}]}, "structures": {"about": "Positions in Å of the reacting groups and the atoms that hold them, with the vacuum along +z. The slab is periodic in its plane, so two bonded atoms may be printed a cell apart. The minima and saddles are r²SCAN+rVV10's.", "the path's start": "Si74 1.27 10.58 12.33; Si81 5.05 12.34 12.76; O98 1.59 11.12 13.89; H102 2.55 11.29 14.04; O105 4.64 11.62 14.17; H109 4.66 12.14 14.98; Nb113 0.56 11.26 15.88; F114 2.12 12.28 16.11; F115 -0.70 10.27 14.94; F116 1.49 9.72 16.34; F117 -0.29 12.85 15.17; F118 -0.25 11.47 17.51", "the saddle": "Si74 1.34 10.62 12.36; Si81 5.02 12.41 12.64; O98 1.88 11.06 13.83; H102 3.54 11.20 13.91; O105 4.43 11.69 14.12; H109 4.07 12.28 14.85; Nb113 1.22 11.35 15.72; F114 2.76 12.58 15.75; F115 -0.15 10.13 15.41; F116 2.38 10.02 16.33; F117 0.07 12.76 15.00; F118 0.69 11.87 17.42", "the path's end": "Si74 1.18 10.55 12.32; Si81 5.09 12.26 12.72; O98 1.17 11.07 13.85; H102 4.84 10.60 14.27; O105 4.75 11.56 14.20; H109 3.70 12.04 14.91; Nb113 1.11 11.23 15.75; F114 2.89 12.44 15.43; F115 -0.35 10.15 16.05; F116 2.41 9.90 15.93; F117 0.08 12.85 15.47; F118 1.38 11.81 17.50"}, "notes_on_the_results": {"doubts": ["This path's product lies 0.6 eV above the lowest that was found in r²SCAN+rVV10, so the rise to it is this path's alone, and the step's may be far lower."]}, "run_times": ["search for the step's paths with the learned potential PET-MAD and D3(BJ) (118 atoms): 3,030 s on 16 vCPUs (AMD EPYC).", "first guesses at the step's saddles with the learned potential PET-MAD and D3(BJ) (118 atoms): 438 s on 16 vCPUs (AMD EPYC).", "searches for saddles and their ends with a learned potential, and not DFT, 3 runs (118 atoms): 30 to 213 s each on one shared H100.", "relaxations with a learned potential, and not DFT, 2 runs (116 to 118 atoms): 48 to 60 s each on one shared H100.", "checks of the proposed structures with the learned potential PET-MAD and D3(BJ), 2 runs (118 atoms): 36 to 428 s each on 8 vCPUs (AMD EPYC, Intel Xeon).", "search for the lowest product with the learned potential PET-MAD and D3(BJ) (118 atoms): 608 s on 16 vCPUs (AMD EPYC).", "single points of a molecule or a capped cluster in HSE06-D3(BJ), ωB97M-V, r²SCAN+rVV10, in a triple-zeta basis, in PySCF, 4 runs (2 to 16 atoms): 7 to 179 s each on 8 vCPUs (AMD EPYC, Intel Xeon).", "CCSD(T) of a molecule or a capped cluster in a triple-zeta basis, with MP2 in a quadruple-zeta one, in PySCF, 3 runs (2 to 12 atoms): 6 to 232 s each on 8 vCPUs (AMD EPYC, Intel Xeon).", "single points of a molecule or a capped cluster in HSE06-D3(BJ), ωB97M-V, r²SCAN+rVV10, in a triple-zeta basis, in PySCF, 3 runs (18 atoms): 168 to 202 s each on 16 vCPUs (AMD EPYC).", "CCSD(T) of a molecule or a capped cluster in a triple-zeta basis, with MP2 in a quadruple-zeta one, in PySCF, in which at least one calculation stopped for want of memory, 3 runs (18 atoms): 69 to 177 s each on 16 vCPUs (AMD EPYC).", "CCSD(T) of a molecule or a capped cluster in a triple-zeta basis, with MP2 in a quadruple-zeta one, in PySCF, 3 runs (18 atoms): 1,593 to 2,294 s each on 32 vCPUs (AMD EPYC, Intel Xeon).", "CCSD(T) of a molecule or a capped cluster in a triple-zeta basis, with MP2 in a quadruple-zeta one, in PySCF (16 atoms): 1,817 s on 16 vCPUs (AMD EPYC)."]}